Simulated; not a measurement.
{"formula": "Ti6AuSb2", "space_group": "P-62m", "property": "electric field gradients and quadrupole couplings", "method": {"name": "r²SCAN", "program": "dft", "known_error": "These runs use's own PAW data, which differ from the ground state's."}, "notes": ["The gradients are for atoms at rest. Vzz is the tensor's principal value of largest size. A coupling is the size of eQVzz/h, for the isotope's tabulated quadrupole moment Q (Stone, IAEA, INDC(NDS)-0833, 2021). A site's number counts its element's sites in the structure's order.", "Spin–orbit coupling is left out, which can move the gradients at and beside Au and Sb. In our tests it moved some heavy elements' by next to nothing, and Bi's in Bi₂Se₃ by over half."], "caution": "Some of these results are doubtful; see the notes after them.", "values": {"sites": {"Ti1": {"Vzz_1e21_V_per_m2": 3.24, "asymmetry": 1.0, "isotope": "49Ti", "quadrupole_coupling_size_MHz": 19.3, "highest_NQR_line_MHz": 3.7}, "Ti2": {"Vzz_1e21_V_per_m2": 1.85, "asymmetry": 0.31, "isotope": "49Ti", "quadrupole_coupling_size_MHz": 11.1, "highest_NQR_line_MHz": 2.35}, "Au": {"Vzz_1e21_V_per_m2": 15.7, "asymmetry": 0.0, "Vzz_axis": "along c", "isotope": "197Au", "quadrupole_coupling_size_MHz": 208, "highest_NQR_line_MHz": 104}, "Sb": {"Vzz_1e21_V_per_m2": 7.62, "asymmetry": 0.0, "isotope": "121Sb", "quadrupole_coupling_size_MHz": 100.0, "highest_NQR_line_MHz": 30.0}}}, "structure": {"cell": {"a": 7.322, "c": 3.56}, "sites": [["Ti", "3f", 0.4042, 0, 0], ["Ti", "3g", 0.744, 0, 0.5], ["Au", "1a", 0, 0, 0], ["Sb", "2d", "1/3", "2/3", 0.5]], "relaxed_in": "r²SCAN", "starting_structure": "a calculated one from the Open Quantum Materials Database"}, "ground_state": {"method": "r²SCAN", "program": "dft", "energy_above_hull_meV_per_atom": 56, "magnetic_order": "none"}, "notes_on_the_results": {"notes": ["By Löwdin's projections in the DFT code, Au's d orbitals hold 9.38 electrons, and dxy + dx²−y² − (dxz + dyz)/2 − dz² is +0.02, with z along the axis of Vzz. These counts move charge from anions to cations, so they compare only between sites with like neighbours, and to about 0.03 electron. A positive imbalance makes Vzz more positive, but uneven p orbitals, which aren't counted, often outweigh it.", "The gradient at Au is less sure than the known error says. Those of linear gold(I) were 11 to 38% too small, and those of square-planar gold(III) up to 1.9 mm/s off, most of all where the measured one is near zero.", "At Ti1, Ti2 and Sb, a coarser mesh of k-points may change the gradient by up to a quarter, or by 0.04 × 10²¹ V/m² where it is small.", "Where the asymmetry is near 1, Vzz's sign and axis say little."]}, "run_times": {"this_property": ["r²SCAN single point with electric field gradients (9 atoms, 2,783 k-points): 2.0 min on 4 vCPUs (Intel Xeon).", "r²SCAN single point with electric field gradients on a coarser k-mesh as a check (9 atoms, 1,458 k-points): 48 s on 4 vCPUs (Intel Xeon).", "r²SCAN single point (9 atoms, 686 k-points): 34 s on 4 vCPUs (AMD EPYC).", "Together these used 13 vCPU-minutes."]}}